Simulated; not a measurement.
{"formula": "Ta6MnAl", "space_group": "Pm-3", "property": "magnetic ordering temperature, exchange couplings and magnons", "method": {"name": "r²SCAN linear response, with a classical Monte Carlo", "program": "The DFT code and UppASD 6.0.2"}, "notes": ["The spins are turned slightly, with all the electrons free to relax, and the energy is mapped on E = −Σ J e·e over pairs of unit vectors, so a positive J favours parallel spins.", "The Curie–Weiss temperature is much rougher than an ordering temperature, and can have the wrong sign where couplings compete.", "A coupling's neighbours are the number of such pairs that an atom of its first site has, on average.", "The values leave out spin–orbit coupling.", "The remaining notes are on the crystal's structure and ground state.", "r²SCAN can give a metal moments that are too large, or that the real one lacks, and can choose the wrong order."], "caution": "Some of these results are doubtful; see the notes after them.", "values": {"curie_temperature_K": 779, "mean_field_temperature_K": 905, "curie_weiss_temperature_K": 905, "model_keeps_the_order": true, "magnon_bandwidth_meV": 215, "mean_spins_by_hirshfeld_partitioning_μB": {"Mn": 2.83}, "chief_couplings": [{"pair": "Mn–Mn", "distance_Å": 5.16, "neighbours": 6, "J_meV": 17.2}, {"pair": "Mn–Mn", "distance_Å": 7.29, "neighbours": 12, "J_meV": 8.8}, {"pair": "Mn–Mn", "distance_Å": 10.31, "neighbours": 6, "J_meV": 1.5}, {"pair": "Mn–Mn", "distance_Å": 11.53, "neighbours": 12, "J_meV": 1.0}, {"pair": "Mn–Mn", "distance_Å": 11.53, "neighbours": 12, "J_meV": 0.2}]}, "structure": {"cell": {"a": 5.156}, "sites": [["Ta", "6f", 0.2473, 0, 0.5], ["Mn", "1a", 0, 0, 0], ["Al", "1b", 0.5, 0.5, 0.5]], "relaxed_in": "r²SCAN", "starting_structure": "a calculated one from the Alexandria database"}, "ground_state": {"method": "r²SCAN", "program": "dft", "energy_above_hull_meV_per_atom": 47, "magnetic_order": "ferrimagnetic"}, "notes_on_the_results": {"notes": ["In this calculation it is a metal. The moment on Ta (0.35 μB) counts as induced, and not as a spin. Induced moments are by Hirshfeld's partitioning. The spins of Mn are given the atoms' own moments, by Hirshfeld's partitioning, since the DFT code's figure for the moment that turns with each is much smaller, or of the other sign. The magnons depend on that choice, and are rough.", "All of one atom's couplings add up to: Mn +234 meV. The model fades them out between 12 and 24 Å, and each sum is of the faded ones, though the chief couplings are given whole.", "In the model this order is stable against every small turn, so no spiral, canting or other order lies lower.", "The magnons are from linear spin-wave theory without anisotropy, and the stiffness D of ħω = Dq² is 6010 meV Å². That is an exchange stiffness A of 11 pJ/m. The stiffness is for the crystal's own net moment, which is 0.23 times the sum of the model's spins. With the two so far apart, neither stiffness is given as a value. The higher magnons would be broadened by the electrons' spin flips.", "The response is on a k-mesh of 686 points, with a smearing of 0.1 eV.", "A metal's distant couplings converge slowly. In our test on 142 metals of up to 16 atoms, by the force theorem, a k-mesh 1.5 times as fine, with the couplings faded out by 36 Å, changed the mean-field temperature by a median 1%. It changed those stiffnesses and magnon speeds that we would give as values by a median 3%, and one in ten by over 14%, and it reversed the order's stability against small turns in 9 of the metals."]}, "run_times": {"this_property": ["r²SCAN single point (8 atoms, 108 k-points, spin-polarised, light settings): 7 s on 4 vCPUs (AMD EPYC).", "r²SCAN single point with exchange couplings (8 atoms, 686 k-points, spin-polarised): 6.0 min on 4 vCPUs (Intel Xeon).", "UppASD, classical Heisenberg Monte Carlo temperature scan with the model's ground state and spin waves (1 spin and 218 couplings per cell, supercells of some thousands of spins): 3.8 min on 2 vCPUs (AMD EPYC).", "Together these used 32 vCPU-minutes."]}}